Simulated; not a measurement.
{"formula": "Ta4VMo3", "space_group": "Pmmm", "property": "magnetic moments under pressure", "method": {"name": "r²SCAN, from cells of slightly less and more volume with the shape and atoms relaxed, at 0 K", "program": "dft", "known_error": "In our tests of r²SCAN on three strongly magnetic metals, the net moment's fall with pressure was within 12% of the measured one in two of them, but three times too small in YFe₂, and in 29 crystals whose d ln m/d ln V was 1 or more, another meta-GGA found no magnetic order in half, and typically differed by a factor of two in the rest."}, "notes": ["The values leave out spin–orbit coupling.", "The remaining notes are on the crystal's structure and ground state.", "A non-collinear magnetic order, of which none was calculated, may be lower.", "r²SCAN can give a metal moments that are too large, or that the real one lacks, and can choose the wrong order."], "values": {"log_moment_slope_with_log_volume": 3.57, "hydrostatic_bulk_modulus_GPa": 211}, "structure": {"cell": {"a": 3.215, "b": 4.534, "c": 9.091}, "sites": [["Ta", "1a", 0, 0, 0], ["Ta", "1c", 0, 0, 0.5], ["Ta", "2r", 0, 0.5, 0.2514], ["V", "1f", 0.5, 0.5, 0], ["Mo", "1h", 0.5, 0.5, 0.5], ["Mo", "2s", 0.5, 0, 0.2455]], "relaxed_in": "r²SCAN", "starting_structure": "a calculated one from the Alexandria database"}, "ground_state": {"method": "r²SCAN", "program": "dft", "energy_above_hull_meV_per_atom": 29, "magnetic_order": "antiferromagnetic"}, "notes_on_the_results": {"notes": ["With 2% less and more volume (steps of 0.02 in ln V), and the shape and atoms relaxed, in the same magnetic order, the pressure changes by +4.36 and −4.07 GPa, which is a bulk modulus of 211 GPa. Each 1% of volume changes a by 0.32%, b by 0.36% and c by 0.32%.", "The integral of the spin density's size, which is 0.28 μB per atom, changes by −7.54% when squeezed and by +6.75% when stretched, so d ln m/d ln V is 3.57."]}, "run_times": {"this_property": ["r²SCAN relaxation in a fixed cell, 6 runs (16 atoms, 320 k-points, spin-polarised): from 33 s (1 step) to 2.2 min (4 steps) on 16 vCPUs, summing to 6.9 min."]}}